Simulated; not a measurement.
{"formula": "NbO(N2H6)F5·H2O", "space_group": "Pnma", "property": "electric field gradients and quadrupole couplings", "method": {"name": "r²SCAN+rVV10", "program": "dft", "known_error": "In our tests on 74 crystals, 83 quadrupole couplings of various elements lay typically 10% from the measured ones, and within 25% four times in five, though small ones can be far off."}, "notes": ["The gradients are for atoms at rest. Vzz is the tensor's principal value of largest size. A coupling is the size of eQVzz/h, for the isotope's tabulated quadrupole moment Q (Stone, IAEA, INDC(NDS)-0833, 2021). A site's number counts its element's sites in the structure's order.", "Our tests had no ²H, and no ¹⁴N in a molecule. Where water or a CH₃, NH₃ or NH₄ group turns, a measured coupling is an average, and can be far smaller.", "The remaining notes are on the crystal's structure and ground state.", "In a wide-gap oxide of Ti, V, Nb, Ta, Mo or W, the gap in r²SCAN+rVV10 is typically 0 to 15% below the measured edge of absorption, by our tests."], "caution": "Some of these results are doubtful; see the notes after them.", "structure": {"cell": {"a": 9.204, "b": 8.811, "c": 7.504}, "sites": [["N", "8d", 0.0465, 0.0244, 0.0711], ["H", "4c", 0.2714, 0.25, 0.8563], ["H", "4c", 0.3166, 0.25, 0.0586], ["H", "8d", 0.0152, 0.5786, 0.8326], ["H", "8d", 0.0957, 0.5714, 0.1251], ["H", "8d", 0.1258, 0.1004, 0.0221], ["Nb", "4c", 0.1334, 0.25, 0.4737], ["O", "4c", 0.232, 0.25, 0.9777], ["O", "4c", 0.4825, 0.25, 0.1711], ["F", "4c", 0.3323, 0.25, 0.6374], ["F", "8d", 0.073, 0.1, 0.6437], ["F", "8d", 0.2419, 0.0936, 0.3492]], "relaxed_in": "r²SCAN+rVV10", "starting_structure": "a calculated one from the Materials Project"}, "values": {"sites": {"N": {"Vzz_1e21_V_per_m2": 8.46, "asymmetry": 0.12, "isotope": "14N", "quadrupole_coupling_size_MHz": 4.18, "highest_NQR_line_MHz": 3.26}, "H1": {"Vzz_1e21_V_per_m2": 3.43, "asymmetry": 0.12, "isotope": "2H", "quadrupole_coupling_size_MHz": 0.237, "highest_NQR_line_MHz": 0.185}, "H2": {"Vzz_1e21_V_per_m2": 3.22, "asymmetry": 0.13, "isotope": "2H", "quadrupole_coupling_size_MHz": 0.222, "highest_NQR_line_MHz": 0.174}, "H3": {"Vzz_1e21_V_per_m2": 2.62, "asymmetry": 0.1, "isotope": "2H", "quadrupole_coupling_size_MHz": 0.181, "highest_NQR_line_MHz": 0.14}, "H4": {"Vzz_1e21_V_per_m2": 2.43, "asymmetry": 0.1, "isotope": "2H", "quadrupole_coupling_size_MHz": 0.168, "highest_NQR_line_MHz": 0.13}, "H5": {"Vzz_1e21_V_per_m2": 1.93, "asymmetry": 0.13, "isotope": "2H", "quadrupole_coupling_size_MHz": 0.133, "highest_NQR_line_MHz": 0.104}, "Nb": {"Vzz_1e21_V_per_m2": -2.41, "asymmetry": 0.77, "Vzz_axis": "at 34° to its shortest bond (to O)", "isotope": "93Nb", "quadrupole_coupling_size_MHz": 18.7, "highest_NQR_line_MHz": 2.96}, "O1": {"Vzz_1e21_V_per_m2": -12.1, "asymmetry": 0.84, "isotope": "17O", "quadrupole_coupling_size_MHz": 7.46, "highest_NQR_line_MHz": 2.02}, "O2": {"Vzz_1e21_V_per_m2": -3.51, "asymmetry": 0.2, "isotope": "17O", "quadrupole_coupling_size_MHz": 2.17, "highest_NQR_line_MHz": 0.647}, "F1": {"Vzz_1e21_V_per_m2": -1.58, "asymmetry": 0.77}, "F2": {"Vzz_1e21_V_per_m2": 4.48, "asymmetry": 0.26}, "F3": {"Vzz_1e21_V_per_m2": 4.05, "asymmetry": 0.18}}}, "ground_state": {"method": "r²SCAN+rVV10", "program": "dft", "energy_above_hull_meV_per_atom": 68, "magnetic_order": "none"}, "notes_on_the_results": {"notes": ["By Löwdin's projections, Nb's d orbitals hold 2.84 electrons, and dxy + dx²−y² − (dxz + dyz)/2 − dz² is −0.15, with z along the axis of Vzz. These counts move charge from anions to cations, so they compare only between sites with like neighbours, and to about 0.03 electron. A positive imbalance makes Vzz more positive, but uneven p orbitals, which aren't counted, often outweigh it.", "Where the asymmetry is near 1, Vzz's sign and axis say little."]}, "run_times": {"this_property": ["r²SCAN+rVV10 single point with electric field gradients (72 atoms, 72 k-points): 35 s on 16 vCPUs (Intel Xeon).", "r²SCAN+rVV10 single point (72 atoms, 72 k-points): 47 s on 16 vCPUs (Intel Xeon).", "Together these used 22 vCPU-minutes."]}}